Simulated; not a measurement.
{"formula": "KAg2MnCl8", "space_group": "P-1", "property": "refractive index and optical absorption", "method": {"name": "r²SCAN+U+rVV10 by independent particles, moved to HSE06's gap, without excitons, local fields, phonons or spin–orbit coupling", "program": "dft", "known_error": "We have no test on magnets, and in our tests on 54 other crystals with direct gaps over 1.2 eV, it missed the refractive index measured below the gap by 3% on average."}, "notes": ["HSE06 can hold up moments and open a false gap in a compound that is really a metal, as many with one d electron or a mixed valence are.", "The onsets share the error of HSE06's gap. In our tests on 44 magnetic insulators of 3d metals, HSE06 missed the measured gap, mostly an edge of absorption, by 0.7 eV on average, and was usually too wide.", "The remaining notes are on the crystal's structure and ground state.", "r²SCAN+U+rVV10 can choose the wrong magnetic order, or give one to a crystal that really has none."], "caution": "Some of these results are doubtful; see the notes after them.", "values": {"refractive_index_at_long_wavelengths": 2.35, "electronic_permittivity": 5.63, "refractive_index_at_589_nm": 2.78, "refractive_index_at_589_nm_by_polarisation": {"at 46° from a": 3.07, "at 39° from c": 2.24, "at 47° from a": 3.0}, "birefringence_at_long_wavelengths": 0.707, "birefringence_at_589_nm": 0.835, "abbe_number": null, "onset_of_direct_absorption_at_1_per_μm_eV": 1.45, "onset_above_band_gap_eV": 0.23, "onset_of_direct_absorption_at_10_per_μm_eV": 1.79, "direct_absorption_at_589_nm_per_μm": 29, "efficiency_of_an_ideal_solar_cell_0.5_μm_thick_by_direct_absorption_percent": 26.9}, "structure": {"cell": {"a": 6.336, "b": 6.476, "c": 8.055, "alpha": 98.49, "beta": 115.43, "gamma": 80.15}, "sites": [["K", "1a", 0, 0, 0], ["Ag", "2i", 0.4593, 0.3866, 0.7652], ["Mn", "1b", 0, 0, 0.5], ["Cl", "2i", 0.1539, 0.2747, 0.4583], ["Cl", "2i", 0.2422, 0.7406, 0.3537], ["Cl", "2i", 0.2236, 0.4941, 0.9485], ["Cl", "2i", 0.315, 0.9521, 0.7778]], "relaxed_in": "r²SCAN+U+rVV10 (U = 1.7 eV on Mn)", "starting_structure": "a calculated one from the Alexandria database"}, "ground_state": {"method": "r²SCAN+U+rVV10", "program": "dft", "energy_above_hull_meV_per_atom": 57, "magnetic_order": "antiferromagnetic"}, "notes_on_the_results": {"notes": ["Every transition is moved up by 0.85 eV, which makes the least direct gap 1.29 eV, as in HSE06. The band gap in HSE06 is 1.23 eV, and without phonons nothing is absorbed between the two.", "The transition across r²SCAN+U+rVV10's least direct gap is forbidden or nearly so: its Kane energy 2|p|²/m is under 0.01 eV. No transition at that point up to 3.0 eV higher has a mean Kane energy of 1 eV.", "Some polarisation reaches 1 per μm at 1.38 eV, and at 1.79 eV all of them do, a spread of 0.41 eV. The first polarisation lies at 47° from c and the last at 20° from b, 82° apart.", "Up to 8 eV, the mean ε₂, smoothed by 0.1 eV, has peaks of 6.6 at 2.1 eV, 2.8 at 3.9 eV and 1.5 at 5.4 eV.", "Light of 589 nm lies above the direct gap, so the index there is the real part of a complex one, which we haven't tested and which can change fast with the wavelength. The mean index doesn't rise from 656 nm to 486, where it is 2.67 and 2.10, so it has no Abbe number.", "The mean indices, the absorption, its onsets and the efficiency are from n and k averaged over the three principal polarisations, whose permittivities are the eigenvalues of the complex tensor. The electronic permittivity is the mean of those eigenvalues in the static limit, and so needn't be the mean index squared. At 589 nm the three polarisations have indices of 2.14, 2.97 and 3.22, and coefficients 4πk/λ of 2.8, 19 and 65 per μm. The principal polarisations aren't all linear here, so their indices differ from those of linear ones, which give the birefringence. The onsets that are given for single polarisations are for linear ones, which needn't be these. Where the polarisations differ much, a real film or powder can be far from their mean, depending on its grains' size and orientation.", "Sunlight (AM1.5G) offers 38.7 mA/cm² above the band gap of 1.23 eV, of which a film 500 nm thick on a mirror, with no reflection at its front, absorbs 31.6 by direct transitions. With only the radiative loss of a perfect absorber with that gap, a film's efficiency would be 26.9%. That is as uncertain as the absorption near the edge.", "The shift exceeds the gap that it corrects, so the strength of the absorption near the edge is uncertain. Where that absorption is strong, the index is uncertain too, even at long wavelengths. In a magnet one shift for all transitions is crude, and those within an ion's own shell, which colour many such crystals, are missing.", "The remaining notes are on the crystal's structure and ground state.", "The crystal's relaxation moved far from the starting structure.", "Started from a learned potential's guess instead, DFT relaxes the crystal into another form, with space group P-1 and 25.04 Å³ per atom, which is 12 meV per atom lower, and which the energy above the hull doesn't count.", "The crystal has moments on Ag, which has no U, and in our tests on such compounds the gap in r²SCAN+U+rVV10 was typically a third of HSE06's."]}, "run_times": {"this_property": ["HSE06 single point with band energies (24 atoms, 16 k-points, bands at 7 k-points, spin-polarised): 86 s on 32 vCPUs (Intel Xeon).", "r²SCAN+U+rVV10 single point with independent-particle optics (24 atoms, 72 k-points, 36-point k-mesh for the optics, 235 bands, k·p interpolation between the k-points, spin-polarised): 4.1 min on 16 vCPUs (Intel Xeon).", "r²SCAN+U+rVV10 single point with independent-particle optics (24 atoms, 72 k-points, 1 k-point for the optics, 40 empty bands, spin-polarised): 2.0 min on 16 vCPUs (Intel Xeon).", "Together these used 2.4 vCPU-hours."]}}